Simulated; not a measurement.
{"formula": "Ca2PtAl3", "space_group": "P6_3/mmc", "property": "relaxed structure and formation energy", "method": {"name": "r²SCAN", "program": "dft", "known_error": "On alloys and other crystals with few anions or none in our tests, it missed measured formation enthalpies by 0.05 eV per atom and volumes by 1.5% on average. Its competing phases and elements may have used one too. Put on one zero, their energies agreed within 0.13 meV per atom in nine of ten, but about one magnetic run in fifty ended in another state."}, "notes": ["A learned potential took the relaxation's first steps, and DFT finished it. No distortion of lower symmetry was looked for, except any that an order of spins or orbitals brings, so the crystal may be unstable against one.", "The values with spin–orbit coupling rest on a further run, with no atom moved. All the others leave it out.", "The hull is built from a list of measured and predicted phases of these elements, in the same method. Most of those were relaxed by a learned potential and then loosely by DFT, which in a few left the potential's cell as it was.", "In our tests the cohesive energies of 22 transition metals missed by 0.4 eV per atom on average, and a compound carries its elements' errors in proportion.", "The states at the Fermi level are averaged over about 0.1 eV.", "The formation energy is relative to fcc Ca, fcc Pt and fcc Al.", "Our list of phases has no other structure of this formula, so none was compared."], "values": {"formation_energy_eV_per_atom": -0.747, "energy_above_hull_meV_per_atom": 0, "cohesive_energy_eV_per_atom": 4.18, "band_gap_eV": 0.0, "states_at_fermi_level_per_eV_per_atom": 0.39, "unenhanced_sommerfeld_coefficient_mJ_per_K2_per_mol_of_atoms": 0.93, "density_g_per_cm3": 5.0, "volume_Å3_per_atom": 19.73, "magnetic_order": "none", "formation_energy_with_spin_orbit_eV_per_atom": -0.742, "band_gap_with_spin_orbit_eV": 0.0, "states_at_fermi_level_with_spin_orbit_per_eV_per_atom": 0.38, "dimensions_of_bonding": 3, "is_polar": false, "nearest_neighbours_Å": {"Pt–Al": 2.69, "Ca–Al": 3.15}, "neighbours": {"Ca": "9 Al (3 at 3.15 and 6 at 3.27 Å), 3 Pt at 3.27 Å and 4 Ca at 3.38 Å", "Pt": "6 Al at 2.69 Å and 6 Ca at 3.27 Å [icosahedron]", "Al": "2 Pt at 2.69 Å, 4 Al (2 at 2.72 and 2 at 2.87 Å) and 6 Ca (2 at 3.15 and 4 at 3.27 Å) [icosahedron]"}, "lowest_mixture_of_other_formulas": [{"formula": "CaPtAl2", "space_group": "Cmcm", "share_of_atoms": 0.667, "formation_energy_eV_per_atom": -0.933, "structure_is_by_analogy": true}, {"formula": "Ca4Al5", "space_group": "P6_3/mmc", "share_of_atoms": 0.268, "formation_energy_eV_per_atom": -0.315, "structure_is_by_analogy": true}, {"formula": "Ca8Al3", "space_group": "P-1", "share_of_atoms": 0.066, "formation_energy_eV_per_atom": -0.185, "structure_is_from": "the Materials Project"}], "energy_above_that_mixture_meV_per_atom": -28}, "structure": {"cell": {"a": 5.591, "c": 8.748}, "sites": [["Ca", "4f", "1/3", "2/3", 0.0569], ["Pt", "2a", 0, 0, 0], ["Al", "6h", 0.8376, 0.6752, 0.25]], "relaxed_in": "r²SCAN", "before_relaxation": {"source": "a calculated one from the Alexandria database", "space_group": "P6_3/mmc", "cell": {"a": 5.617, "c": 8.781}, "sites": [["Ca", "4f", "1/3", "2/3", 0.0566], ["Pt", "2a", 0, 0, 0], ["Al", "6h", 0.837, 0.674, 0.25]]}}, "notes_on_the_results": {"notes": ["The relaxed crystal is itself among the listed phases, one from Alexandria.", "No moments survive from a start with parallel spins."]}, "run_times": {"relaxation_and_ground_state": ["The learned potential PET-MAD, first guess at the structure, which DFT may not use (12 atoms): 11 s on 4 vCPUs (AMD EPYC).", "r²SCAN single point, 4 runs (12 atoms): from 9 s (196 k-points, light settings) to 21 s (486 k-points) on 4 vCPUs (AMD EPYC), summing to 57 s.", "r²SCAN relaxation, 2 runs (12 atoms): 9 s (245 k-points, 5 steps) and 14 s (486 k-points, 4 steps) on 16 vCPUs (AMD EPYC).", "r²SCAN single point with band energies (12 atoms, 245 k-points, bands at 95 k-points): 13 s on 16 vCPUs (AMD EPYC).", "r²SCAN single point with density of states (12 atoms, 108 k-points, 864-point k-mesh for the density of states): 20 s on 4 vCPUs (AMD EPYC).", "r²SCAN+SOC single point with density of states (12 atoms, 108 k-points, 864-point k-mesh for the density of states): 25 s on 16 vCPUs (AMD EPYC).", "Together these used 22 vCPU-minutes."]}}